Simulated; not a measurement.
{"reaction": "B(NiPr2)3 → B(NHiPr)(NiPr2)2 + propene", "what": "Loss of an alkene from NiPr2 in tris(diisopropylamino)borane, in the gas", "ligands": {"NiPr2": "diisopropylamido", "NHiPr": "isopropylamido"}, "about": "Each species is calculated as one uncharged molecule in vacuum, in its lowest form found, whatever its form in a real solid, liquid or vapour. Molecules are chosen to fill series, and some have never been made.", "series": ["Loss of an alkene from NiPr2 in M(NiPr2)3, in the gas", "Loss of an alkene from X in BX3, in the gas", "Loss of an alkene from NiPr2 in B(NiPr2)Z2, in the gas"], "method": {"program": "The DFT code, in Gaussian basis sets, with all electrons and scalar relativity (X2C).", "structures": "Shapes, conformers and spins were searched with the learned potential OrbMol-v2. The lowest few of each spin were then relaxed in PBE0-D3(BJ), which also gave the harmonic vibrations. That used x2c-TZVPPall on C and H, and the energies' basis on other atoms.", "energies": "Single points on those structures, each with a search for lower electronic states, in x2c-TZVPPall (quadruple zeta from K on) with added diffuse functions, and with no counterpoise correction. Open shells are unrestricted, and so is a singlet where that lowers it. Each species has the spin that is lowest in ωB97M-V, which is the main method. ωB97M(2) is a double hybrid.", "thermal_terms": "An ideal gas at 1 bar, of rigid rotors with PBE0-D3(BJ)'s unscaled harmonic vibrations. The entropy of modes under about 100 cm⁻¹ is damped by Grimme's formula. Only one conformer counts, so entropies and free energies of floppy molecules are rough. All the methods share these terms, and the spin–orbit shift.", "charges_and_bond_orders": "Intrinsic charges and spin populations come from the DFT code's own form of intrinsic atomic orbitals, and bond orders are Wiberg–Mayer indices in similar orbitals.", "spin_orbit_coupling": "Only degenerate radicals' first-order lowering is counted, from their PBE0 orbitals, or for a free atom from the DFT code's built-in PBE atom."}, "check_against_measurements": "This kind of step is unchecked, as the check had no such case. On 16 measured enthalpies of reductive elimination (of H2, CH4, SiH4 or a halogen, mostly from groups 13 and 14), ωB97M-V is off by a mean of 11 kJ/mol (3.7%), and passes the marks that were set beforehand.", "check_of_the_search": "Of 139 random reactions that were searched again, with 2.5 times the effort and other random starts, 0 of 263 species and 2 of 32 saddles came out over 4 kJ/mol lower. The largest fall in a barrier was 41 kJ/mol (13%). The reaction enthalpies moved by a mean of 0.1 kJ/mol (0.04%). That leaves out 1 whose repeat hadn't ended.", "products_less_reactants": {"enthalpy_at_298_K_kJ_per_mol": {"ωB97M-V": 36.6, "PBE0-D3(BJ)": 43.5, "r²SCAN-D4": 33.6, "ωB97M(2)": 37.9}, "agreement": "The 4 values agree on its sign. They span 10 kJ/mol, or 27% of ωB97M-V's.", "its_parts_kJ_per_mol": {"ωB97M-V electronic energy": 49.2, "spin–orbit shift": 0.0, "PBE0-D3(BJ) zero-point energy": -16.8, "heating to 298 K": 4.2}, "PBE0-D3(BJ)_entropy_at_298_K_J_per_mol_K": 227, "ωB97M-V_Gibbs_energy_at_1_bar_kJ_per_mol": {"298 K": -31, "500 K": -77, "700 K": -123}, "D3(BJ)_dispersion's_part_of_PBE0's_value_kJ_per_mol": 28.2}, "barrier": {"path": "One step, in the reactant's spin, in which a hydrogen moves from the alkyl group's second carbon to the ligand's donor atom, whose bond to that group breaks. No other mechanism was searched, and one may be faster.", "search": "It's the lowest found in 48 tries with the learned potential OrbMol-v2, refined in PBE0-D3(BJ). Only the potential's own saddle, which lies close by, was followed downhill to both sides.", "check_against_measurements": "This kind of step is unchecked, as the check had no such case. A check on 9 measured activation energies (of β-hydride elimination from alkyls of B, Al and Ga, and of the decay of SiH4, Si2H6 and GeH4) missed its marks, as only 5 gave a saddle in PBE0. With ωB97M-V added for such saddles, 9 of the same cases give one, and ωB97M-V is off by a mean of 10 kJ/mol (6.3%), and most on Si2H6, whose saddle lies under its products. Its changes between like molecules are 83% off, and too few are clear for a verdict.", "from_the_separate_reactants_to_the_saddle_without_tunnelling": {"enthalpy_at_298_K_kJ_per_mol": {"ωB97M-V": 287.4, "PBE0-D3(BJ)": 284.9, "r²SCAN-D4": 279.5, "ωB97M(2)": 289.7}, "agreement": "The 4 values agree on its sign. They span 10 kJ/mol, or 4% of ωB97M-V's.", "its_parts_kJ_per_mol": {"ωB97M-V electronic energy": 304.2, "spin–orbit shift": 0.0, "PBE0-D3(BJ) zero-point energy": -16.6, "heating to 298 K": -0.1}, "PBE0-D3(BJ)_entropy_at_298_K_J_per_mol_K": 13, "ωB97M-V_Gibbs_energy_at_1_bar_kJ_per_mol": {"298 K": 283, "500 K": 280, "700 K": 277}, "D3(BJ)_dispersion's_part_of_PBE0's_value_kJ_per_mol": -5.4}, "saddle_in_PBE0-D3(BJ)": {"imaginary_wavenumber_cm⁻¹": 1056, "breaking": [{"bond": "C–H", "length_Å": 1.668, "order": 0.29}, {"bond": "N–C", "length_Å": 1.616, "order": 0.79}], "forming": [{"bond": "N–H", "length_Å": 1.145, "order": 0.56}], "moving_hydrogen's_intrinsic_charge_e": 0.29, "centre's_intrinsic_charge_e": 0.38, "atoms_Å": "B 0.000 0.000 0.000; C 0.664 -0.984 3.216; C 1.397 -0.889 1.877; C 2.685 -1.695 1.885; N 0.505 -1.117 0.739; C 0.177 -2.468 0.273; C -0.276 -3.446 1.349; C 1.277 -3.088 -0.590; H -0.255 -0.395 3.195; H 1.300 -0.595 4.015; H 0.402 -2.010 3.475; H 1.710 0.154 1.789; H 3.313 -1.350 2.708; H 3.230 -1.537 0.954; H 2.510 -2.761 2.037; H -0.668 -2.329 -0.403; H 0.537 -3.716 2.024; H -1.095 -3.045 1.949; H -0.624 -4.367 0.876; H 1.634 -2.370 -1.329; H 0.878 -3.958 -1.117; H 2.133 -3.417 -0.005; C -2.865 1.827 -1.499; C -1.657 0.911 -1.635; C -1.734 0.113 -2.937; N -1.344 0.086 -0.469; C -2.393 -0.667 0.229; C -3.282 -1.525 -0.660; C -3.235 0.186 1.177; H -3.806 1.277 -1.476; H -2.805 2.447 -0.605; H -2.901 2.491 -2.365; H -0.798 1.569 -1.744; H -0.890 -0.573 -3.021; H -2.653 -0.467 -3.013; H -1.702 0.794 -3.790; H -1.849 -1.346 0.881; H -3.954 -0.926 -1.276; H -3.904 -2.168 -0.034; H -2.695 -2.164 -1.321; H -3.916 0.860 0.660; H -2.596 0.777 1.833; H -3.839 -0.471 1.807; C 3.089 0.358 -1.262; C 1.726 0.743 -1.742; C 1.616 1.860 -2.754; N 1.019 1.086 -0.330; C 0.803 2.506 0.015; C -0.109 2.646 1.223; C 2.133 3.192 0.298; H 3.863 1.064 -1.575; H 2.061 0.738 -0.005; H 3.380 -0.656 -1.542; H 1.152 -0.116 -2.100; H 2.015 1.476 -3.694; H 0.597 2.208 -2.950; H 2.226 2.719 -2.476; H 0.326 3.002 -0.837; H -0.202 3.700 1.494; H 0.309 2.119 2.084; H -1.104 2.252 1.030; H 1.966 4.257 0.468; H 2.591 2.769 1.195; H 2.847 3.072 -0.512"}}, "rates": {"method": "Transition-state theory for this one path, with no tunnelling or recrossing. It's capped where the step or its reverse would outrun the collisions of hard spheres 5 Å across. It's the forward rate alone, in the high-pressure limit, so a small molecule at a reactor's pressure can be far slower, and a surface far faster. The rates aren't checked against measurements, and an error of 10 kJ/mol changes one 8-fold at 300 °C. The methods share their entropies, whose error can be tenfold too, and isn't in the spread.", "200 °C": {"log10_of_the_rate_per_s": {"ωB97M-V": -18.0, "PBE0-D3(BJ)": -17.7, "r²SCAN-D4": -17.1, "ωB97M(2)": -18.3}, "spread_across_methods_in_powers_of_ten": 1.1, "in_ωB97M-V": {"set_by": "the saddle", "ΔH_kJ_per_mol": 288, "log10_of_the_prefactor_of_exp(−ΔH/RT)_per_s": 13.7}}, "300 °C": {"log10_of_the_rate_per_s": {"ωB97M-V": -12.4, "PBE0-D3(BJ)": -12.1, "r²SCAN-D4": -11.7, "ωB97M(2)": -12.6}, "spread_across_methods_in_powers_of_ten": 0.9, "in_ωB97M-V": {"set_by": "the saddle", "ΔH_kJ_per_mol": 288, "log10_of_the_prefactor_of_exp(−ΔH/RT)_per_s": 13.8}}, "400 °C": {"log10_of_the_rate_per_s": {"ωB97M-V": -8.4, "PBE0-D3(BJ)": -8.2, "r²SCAN-D4": -7.8, "ωB97M(2)": -8.6}, "spread_across_methods_in_powers_of_ten": 0.8, "in_ωB97M-V": {"set_by": "the saddle", "ΔH_kJ_per_mol": 288, "log10_of_the_prefactor_of_exp(−ΔH/RT)_per_s": 13.9}}}, "species": [{"species": "B(NiPr2)3", "name": "tris(diisopropylamino)borane", "formula": "C18H42BN3", "spin": "singlet", "starts_relaxed": {"by the learned potential": 56, "by DFT, until clearly higher": 1}, "in_PBE0-D3(BJ)": {"bonds_to_the_centre": [{"ligand": "NiPr2", "count": 3, "distances_Å": {"B–N": 1.448}, "bond_order": 1.11, "relaxed_force_constant_N_per_m": 489, "ligand's_intrinsic_charge_e": -0.12}], "angles_degrees": {"N–B–N": [120]}, "centre's_charge_e": {"intrinsic": 0.35, "Bader": 2.23}, "dipole_moment_D": 0.0, "highest_filled_level_eV": -5.7, "orbital_gap_eV": 5.43, "zero_point_energy_kJ_per_mol": 1560.8, "entropy_at_298_K_J_per_mol_K": 715, "strongest_harmonic_infrared_bands_[cm⁻¹,km/mol]": [[1128, 219], [1260, 237], [1352, 377], [1367, 307], [1442, 318]], "atoms_Å": "B 0.000 0.000 0.000; C 0.726 -1.368 3.044; C 1.412 -1.196 1.687; C 2.631 -2.104 1.585; N 0.479 -1.244 0.566; C 0.012 -2.504 -0.004; C -0.452 -3.560 0.993; C 0.996 -3.108 -1.007; H -0.142 -0.709 3.115; H 1.417 -1.106 3.850; H 0.391 -2.390 3.216; H 1.786 -0.171 1.681; H 3.317 -1.881 2.405; H 3.169 -1.955 0.649; H 2.369 -3.161 1.662; H -0.865 -2.224 -0.591; H 0.372 -3.966 1.582; H -1.199 -3.165 1.682; H -0.903 -4.394 0.451; H 1.319 -2.349 -1.723; H 0.515 -3.917 -1.564; H 1.883 -3.520 -0.526; C -2.824 1.864 -1.554; C -1.694 0.846 -1.639; C -1.895 -0.081 -2.840; N -1.384 0.125 -0.408; C -2.422 -0.474 0.425; C -3.477 -1.296 -0.305; C -3.083 0.530 1.371; H -3.798 1.394 -1.414; H -2.669 2.572 -0.739; H -2.870 2.431 -2.486; H -0.784 1.408 -1.857; H -1.079 -0.803 -2.901; H -2.834 -0.633 -2.789; H -1.903 0.501 -3.765; H -1.880 -1.167 1.071; H -4.129 -0.679 -0.925; H -4.111 -1.802 0.426; H -3.027 -2.058 -0.942; H -3.740 1.225 0.850; H -2.322 1.110 1.897; H -3.683 0.003 2.117; C 3.375 1.563 0.184; C 2.272 0.863 -0.602; C 2.463 1.080 -2.105; N 0.905 1.119 -0.158; C 0.420 2.465 0.131; C 0.793 2.946 1.535; C 0.747 3.534 -0.905; H 3.374 2.643 0.030; H 3.291 1.372 1.254; H 4.346 1.190 -0.148; H 2.409 -0.208 -0.445; H 3.425 0.670 -2.424; H 1.676 0.571 -2.663; H 2.447 2.135 -2.380; H -0.666 2.362 0.140; H 0.230 3.849 1.784; H 1.853 3.182 1.628; H 0.549 2.180 2.274; H 0.220 4.456 -0.651; H 1.812 3.769 -0.937; H 0.436 3.235 -1.906"}}, {"species": "B(NHiPr)(NiPr2)2", "name": "bis(diisopropylamino)(isopropylamino)borane", "formula": "C15H36BN3", "spin": "singlet", "starts_relaxed": {"by the learned potential": 64, "by DFT, until clearly higher": 2}, "in_PBE0-D3(BJ)": {"bonds_to_the_centre": [{"ligand": "NHiPr", "count": 1, "distances_Å": {"B–N": 1.423}, "bond_order": 1.21, "relaxed_force_constant_N_per_m": 545, "ligand's_intrinsic_charge_e": -0.09}, {"ligand": "NiPr2", "count": 1, "distances_Å": {"B–N": 1.436}, "bond_order": 1.17, "relaxed_force_constant_N_per_m": 515, "ligand's_intrinsic_charge_e": -0.09}, {"ligand": "NiPr2", "count": 1, "distances_Å": {"B–N": 1.479}, "bond_order": 0.98, "relaxed_force_constant_N_per_m": 431, "ligand's_intrinsic_charge_e": -0.18}], "angles_degrees": {"N–B–N": [118, 120, 122]}, "centre's_charge_e": {"intrinsic": 0.36, "Bader": 2.25}, "dipole_moment_D": 0.64, "highest_filled_level_eV": -5.52, "orbital_gap_eV": 5.3, "zero_point_energy_kJ_per_mol": 1334.6, "entropy_at_298_K_J_per_mol_K": 678, "strongest_harmonic_infrared_bands_[cm⁻¹,km/mol]": [[1289, 132], [1323, 273], [1531, 338], [3119, 142], [3128, 151]], "atoms_Å": "B 0.000 0.000 0.000; C 3.374 -1.094 0.007; C 2.536 0.092 -0.457; C 3.186 0.743 -1.672; N 1.175 -0.301 -0.745; H 2.932 -1.567 0.884; H 4.392 -0.786 0.254; H 3.437 -1.849 -0.783; H 2.478 0.819 0.356; H 4.202 1.072 -1.446; H 2.613 1.603 -2.020; H 3.247 0.028 -2.498; H 1.113 -0.901 -1.549; C -0.704 -2.872 -1.211; C -1.441 -1.558 -1.450; C -1.180 -0.974 -2.836; N -1.255 -0.593 -0.368; C -2.481 -0.233 0.337; C -3.481 0.489 -0.560; C -3.137 -1.416 1.041; H -1.017 -3.311 -0.262; H 0.378 -2.747 -1.168; H -0.930 -3.585 -2.007; H -2.502 -1.817 -1.446; H -0.140 -0.684 -2.992; H -1.440 -1.703 -3.608; H -1.789 -0.083 -2.989; H -2.174 0.470 1.108; H -3.022 1.363 -1.025; H -4.343 0.823 0.022; H -3.857 -0.159 -1.356; H -3.496 -2.169 0.336; H -2.439 -1.898 1.726; H -3.999 -1.078 1.619; C 0.385 -1.061 2.575; C 0.010 0.412 2.511; C 0.892 1.181 3.488; N 0.118 0.919 1.153; C -0.011 2.360 0.986; C -1.311 2.941 1.546; C 0.128 2.768 -0.470; H 0.182 -1.453 3.573; H 1.449 -1.191 2.368; H -0.175 -1.658 1.855; H -1.028 0.493 2.884; H 0.830 0.726 4.478; H 0.599 2.226 3.589; H 1.934 1.149 3.159; H 0.812 2.847 1.528; H -1.490 2.632 2.577; H -2.170 2.634 0.947; H -1.267 4.032 1.533; H 0.024 3.850 -0.561; H -0.648 2.302 -1.084; H 1.094 2.481 -0.878"}}, {"species": "propene", "name": "propene", "formula": "C3H6", "smiles": "C=CC", "spin": "singlet"}], "run_times": ["search over shapes, conformers and spins, with the learned potential OrbMol-v2, 3 runs (9 to 64 atoms): 18 to 1,264 s each on 4 vCPUs (AMD EPYC).", "PBE0-D3(BJ) relaxations and vibrations, in the DFT code, 2 runs (55 to 64 atoms): 411 to 454 s each on 32 vCPUs (AMD EPYC).", "single points in four functionals, with PBE0's charges and bond orders, in the DFT code, 3 runs (55 to 64 atoms): 232 to 505 s each on 32 vCPUs (AMD EPYC).", "PBE0-D3(BJ) relaxations and vibrations, in the DFT code (9 atoms): 12 s on 4 vCPUs (AMD EPYC).", "single points in four functionals, with PBE0's charges and bond orders, in the DFT code (9 atoms): 27 s on 4 vCPUs (AMD EPYC).", "search for the saddle point, with the learned potential OrbMol-v2 (64 atoms): 4,370 s on 4 vCPUs (AMD EPYC).", "PBE0-D3(BJ) saddle search and vibrations, in the DFT code (64 atoms): 711 s on 32 vCPUs (AMD EPYC)."]}